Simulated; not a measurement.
{"step": "SiH2Cl2* → SiHCl2* + H*", "covered_by": "CH3*, 6 in the cell, or 3.8 a nm²", "face": "PtSi(011)", "about": "Part of a network of reactions for the thermal atomic layer deposition of PtSi on itself. The slab was cut from the crystal at rev-vdW-DF2's lattice (a = 5.657, b = 3.626, c = 5.967 Å), and is 8.2 Å thick, with its lowest 50% of atoms held and Si outermost. In rev-vdW-DF2 it had the lowest surface energy of 37 endings of 9 low-index faces that aren't polar, each in its smallest cell, at chemical potentials midway between those of the film's equilibria with its two neighbouring solids. In rev-vdW-DF2's tests of this slab with Cl, CO and an adatom, a finer k-mesh than the energies' moved an energy of adsorption by up to 0.02 eV (1.4%), and more held layers by 0.11 eV (9.7%), where the percentages are of those energies' mean size.", "method": "Plane-wave PAW DFT in our DFT code. rev-vdW-DF2 made the structures and vibrations, from starts that learned potentials proposed, and r²SCAN+rVV10, optB88-vdW and RPBE are single points on those structures. optB88-vdW is close kin to rev-vdW-DF2, so their agreement shows little. RPBE has no dispersion, so it binds large fragments too weakly, to the slab and to each other. A star marks what is adsorbed. Energies are electronic, with no zero-point energy unless they say so. PET-MAD ran with D3 dispersion. The slab is Pt48Si48, with its lowest 48 atoms held, in a cell of 1.58 nm² by 25 Å, with a dipole correction. Its k-mesh is 2×2 shifted for structures and 2×2 shifted for energies, which are extrapolated from a Gaussian smearing of 0.2 eV. Each energy had a search for lower electronic states. rev-vdW-DF2's also tested for a magnet, and the other methods have spin only where it found one. In a bond or a structure the slab's atoms are marked (s) and the layer's (l), and z is from the slab's highest atom under the layer alone. Atoms count as bonded within 1.22 times the sum of their covalent radii plus 0.1 Å, and hollows of different stacking aren't told apart. Wavenumbers are with the slab held still, so by the reduced mass the stretch of a bond to one of its atoms is too low, by up to about half where that atom is much the lighter. The layer is held still too, so the stretch of a heavy atom's bond to one of its light atoms can be several times too low. The layer's copies are spectators, and whatever the equation names is added to them. Every structure has that same count, which stay whole on the slab but are arranged anew, and its energy is taken against the layer alone, as its own search arranged it, which needn't be the lowest way. What is added can squeeze the spectators into the rest of a small cell, which can cost more than on a wide face at this coverage. Only a metal atom that is added, bare or in a complex, may bond to spectators, and not if one of its ligands is their like. Any other bond to one counts as another species, and so as another step. Whether such a layer would form, or last at a process's temperature, isn't tested here. Each reactant and product is at its lowest found, in a cell of its own with the whole layer. But SiH2Cl2* was sought by landing the free molecule, so a lower form may lie behind a barrier. A path may pass through such a form, and the values still count from the given one.", "the_layer_alone_in_rev-vdW-DF2": {"copies_by_their_bonds": {"C to 1 Si": 6}}, "search": "The learned potential PET-MAD began 18 scans and 40 guesses with the bonds half made, tried tops in 112 further arrangements of the spectators, and refined the lowest. DFT tried 3 of its lowest paths, and a lower one may exist. Moves between sites, of the spectators too, are taken to be faster than the step.", "known_errors": ["Against 15 barriers of small molecules on Ru, Rh, Ir and NiAl, derived from measurements (three are those of functionals that match molecular beams, one of them RPBE), the mean absolute error was 0.41 eV (46% of the mean size) in rev-vdW-DF2, 0.50 (55%) in r²SCAN+rVV10, 0.35 (39%) in optB88-vdW and 0.16 (18%) in RPBE. On average rev-vdW-DF2 put the 7 from the gas 0.56 eV (77%) too low, the 5 splittings on the surface 0.29 eV (31%) too low and the 3 recombinations 0.28 eV (22%) too high. In rev-vdW-DF2, 29 differences between them of over 0.2 eV (0.87 on average) were 58% off, and 86% had the right sign. So rev-vdW-DF2 missed our pass mark (0.2 eV and 25%, with differences under 50% off and 85% right in sign). RPBE met it. Trends between faces are barely tested. No measured case had a halogen, a precursor or a large ligand, or was on Mo or a silicide.", "That check is of clean faces. Among spectators only two values were checked, water's binding among O on Ru and CO's barrier to burning among O on Rh (with 0.44 of a layer, against the measured 0.5), and the mean absolute error was 0.18 eV (20% of the mean size) in rev-vdW-DF2, 0.33 (37%) in r²SCAN+rVV10, 0.18 (21%) in optB88-vdW and 0.27 (30%) in RPBE. These are too few for a pass.", "A lower arrangement may exist. A fragment that is no step's reactant has seldom had such a start.", "Of 161 random states and tops on covered faces, a search twice as long from another seed found one lower by over 0.1 eV for 29 (18%), by 1.12 eV at most, and only a higher one for 25. It found one for 1 of the 2 that had none.", "In 14 random cases with no spin in the narrower cells, VASP's r²SCAN+rVV10 gave the saddles' heights over their two ends within 0.008 eV of this program's on average (1.0% of their mean size), and 0.04 eV at worst."], "outcome": "The top is a saddle that was converged on DFT's forces, with a negative curvature along its mode. DFT relaxations from its two sides gave the structures before and after it. Those could stop at 0.05 eV/Å, so either may be a shelf and no true minimum.", "top_above_the_reactants_eV": {"covered": {"rev-vdW-DF2": 0.26, "r²SCAN+rVV10": 0.25, "optB88-vdW": 0.29, "RPBE": 0.37, "range": "0.12 eV, 41% of their mean size (0.04 eV without RPBE)"}, "clean": {"rev-vdW-DF2": 0.33, "r²SCAN+rVV10": 0.31, "optB88-vdW": 0.4, "RPBE": 0.34}}, "top_above_the_free_molecule_eV": {"covered": {"rev-vdW-DF2": -0.16, "r²SCAN+rVV10": -0.2, "optB88-vdW": -0.24, "RPBE": 0.56, "range": "0.80 eV, 276% of their mean size (0.08 eV without RPBE)", "signs": "differ, but only by RPBE's"}, "clean": {"rev-vdW-DF2": -0.03, "r²SCAN+rVV10": -0.1, "optB88-vdW": -0.06, "RPBE": 0.56}}, "top_above_the_products_eV": {"covered": {"rev-vdW-DF2": 1.54, "r²SCAN+rVV10": 1.81, "optB88-vdW": 1.52, "RPBE": 1.5, "range": "0.31 eV, 19% of their mean size (0.29 eV without RPBE)"}, "clean": {"rev-vdW-DF2": 1.65, "r²SCAN+rVV10": 1.91, "optB88-vdW": 1.65, "RPBE": 1.65}}, "reaction_energy_eV": {"covered": {"rev-vdW-DF2": -1.28, "r²SCAN+rVV10": -1.56, "optB88-vdW": -1.23, "RPBE": -1.13, "range": "0.43 eV, 33% of their mean size (0.33 eV without RPBE)", "signs": "agree"}, "clean": {"rev-vdW-DF2": -1.32, "r²SCAN+rVV10": -1.6, "optB88-vdW": -1.26, "RPBE": -1.31}}, "rise_of_the_top_from_the_clean_face_eV": {"rev-vdW-DF2": -0.13, "r²SCAN+rVV10": -0.1, "optB88-vdW": -0.17, "RPBE": 0.0, "range": "0.17 eV, of values near zero (0.07 eV without RPBE)", "signs": "too near zero to tell"}, "rates": {"about": "By transition-state theory, at kT/h over the highest in free energy of the top and the two sides, with no tunnelling, diffusion or count of equivalent paths. Where two fragments meet, a constant is per site, and is to be multiplied by both coverages. The adsorbate's atoms vibrate harmonically on a rigid slab, with imaginary modes and those under 50 cm⁻¹ raised to that, which understates the entropy of what is loosely bound. They leave out the layer's own vibrations and the entropy of its arrangements.", "°C": [200, 300, 400], "forward": {"rev-vdW-DF2_zero_point_change_to_the_top_eV": -0.06, "rev-vdW-DF2_prefactor_over_the_top_at_300_°C_per_s": "9.2e+11", "log10_rate_constant_per_s": {"rev-vdW-DF2": [9.8, 10.2, 10.5], "r²SCAN+rVV10": [9.9, 10.3, 10.5], "optB88-vdW": [9.4, 9.9, 10.2], "RPBE": [8.6, 9.2, 9.6], "range": [1.3, 1.1, 0.9], "range_without_RPBE": [0.5, 0.4, 0.3]}}, "backward": {"rev-vdW-DF2_zero_point_change_to_the_top_eV": -0.04, "rev-vdW-DF2_prefactor_over_the_top_at_300_°C_per_s": "8.7e+12", "log10_rate_constant_per_s": {"rev-vdW-DF2": [-3.0, -0.2, 1.8], "r²SCAN+rVV10": [-5.9, -2.6, -0.3], "optB88-vdW": [-2.9, -0.1, 1.9], "RPBE": [-2.6, 0.1, 2.1], "range": [3.3, 2.7, 2.4], "range_without_RPBE": [3.0, 2.5, 2.2]}}, "from_the_gas": {"about": "Of an ideal gas that is trapped at every collision, and then either leaves or takes this step, on 15 sites a nm². It assumes a free way to where the path begins, which may be a ready hole in the layer, so the real chance may be orders of magnitude lower.", "collisions_per_site_and_s_at_10_Pa": [8000.0, 7300.0, 6700.0], "log10_chance_per_collision_if_the_way_in_is_free": {"rev-vdW-DF2": [-1.9, -2.1, -2.2], "r²SCAN+rVV10": [-1.5, -1.8, -1.9], "optB88-vdW": [-1.2, -1.5, -1.7], "RPBE": [-9.6, -8.5, -7.6], "range": [8.4, 7.0, 5.9], "range_without_RPBE": [0.7, 0.6, 0.5]}}}, "in_rev-vdW-DF2": {"apart": {"SiH2Cl2*": "it lies clear of the slab", "SiHCl2*": "Si to 1 Si", "H*": "H to 1 Si"}, "along_the_path": {"before": {"eV_against_the_top_on_the_structures_mesh": -0.18, "parting_Si2–H3_Å": 1.48, "bonded": "it lies clear of the slab"}, "top": {"eV_against_the_top_on_the_structures_mesh": 0.0, "parting_Si2–H3_Å": 1.57, "bonded": "Si to 1 Si"}, "after": {"eV_against_the_top_on_the_structures_mesh": -1.52, "parting_Si2–H3_Å": 3.56, "bonded": "Si to 1 Si; H to 1 Si"}}, "at_the_top": {"bonds_to_the_slab_Å": {"Si2–Si(s)": [2.86]}, "own_bonds_Å": {"Cl1–Si2": 2.11, "Si2–H3": 1.57, "Si2–H4": 1.5, "Si2–Cl5": 2.09}, "bader_charge_e": -0.25, "bader_charges_e": {"Cl1": -0.75, "Si2": 2.46, "H3": -0.57, "H4": -0.64, "Cl5": -0.75}, "work_function_eV": {"the_layer_alone": 4.23, "with_it": 4.62}, "wavenumbers_cm-1": "141i 26 41 55 79 99 163 411 498 573 605 823 910 1520 2116", "to_the_nearest_spectators_Å": ["Cl5–H(l) 2.77", "Cl1–H(l) 3.14", "Cl5–H(l) 3.26"], "structure_Å": "Cl1 0.00 0.00 2.67; Si2 -1.05 1.83 2.65; H3 -0.89 2.98 1.60; H4 -0.40 2.47 3.83; Cl5 -3.03 1.65 3.30; Si(s) -1.89 1.05 0.04; H(l) -4.03 -0.73 2.30; H(l) 2.28 -2.14 2.39; H(l) -5.76 2.77 1.95"}}, "notes": ["In RPBE the reactant lies above the free molecule at this structure, so barriers and rates from that state mean little there."], "run_times": ["a search for a fragment's layers with the learned potential PET-MAD (176 atoms): 6,573 s on 16 vCPUs (AMD EPYC).", "anneals by molecular dynamics, and relaxations with a learned potential, and not DFT (120 atoms): 118 s on one shared H100.", "relaxations with a learned potential, and not DFT (120 atoms): 1 s on one shared H100.", "rev-vdW-DF2 relaxation of a slab in our DFT code, 4 runs (120 atoms): 216 to 423 s each on 16 vCPUs (AMD EPYC).", "rev-vdW-DF2 single point on a slab in our DFT code, with a search for lower electronic states, 3 runs (120 to 125 atoms): 105 to 607 s each on 16 vCPUs (AMD EPYC, Intel Xeon).", "a search for a fragment's poses with the learned potential PET-MAD (101 atoms): 426 s on 16 vCPUs (Intel Xeon).", "a search for a step's saddles with the learned potential PET-MAD, 2 runs (101 to 125 atoms): 1,061 to 2,211 s each on 16 vCPUs (AMD EPYC, Intel Xeon).", "a search for a fragment's poses among spectators with the learned potential PET-MAD (125 atoms): 512 s on 16 vCPUs (AMD EPYC).", "rev-vdW-DF2 search for a saddle and its ends in our DFT code, with the learned potential PET-MAD choosing the steps (125 atoms): 3,200 s on 16 vCPUs (Intel Xeon).", "r²SCAN+rVV10 single point on a slab in our DFT code, with a search for lower electronic states, 2 runs (120 to 125 atoms): 219 to 239 s each on 16 vCPUs (AMD EPYC, Intel Xeon).", "optB88-vdW single point on a slab in our DFT code, with a search for lower electronic states, 2 runs (120 to 125 atoms): 70 to 84 s each on 16 vCPUs (AMD EPYC, Intel Xeon).", "RPBE single point on a slab in our DFT code, with a search for lower electronic states, 2 runs (120 to 125 atoms): 45 to 102 s each on 16 vCPUs (AMD EPYC, Intel Xeon).", "rev-vdW-DF2 force constants of an adsorbate by finite differences in our DFT code (125 atoms): 935 s on 16 vCPUs (Intel Xeon)."]}